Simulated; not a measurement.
{"series": "dissociative adsorption, as the site changes (reaction: Si₂H₆(g) → SiH₃* + SiH₃*; crystal: Si; face: (110); cover of the other sites: H)", "what_changes": "the site", "about": "These values are gathered from the members' own records, and the series may have further members that aren't given here. A pair of members is compared in the methods that have both. The methods disagree on it if two put it in opposite orders, each by more than any stated margin, and it's otherwise too close to tell if one is within that margin. Signs are counted likewise. A percentage is null where the mean size is within the margin. Agreement between methods doesn't show that they're right.", "quantities": [{"quantity": "the barrier from the lowest earlier minimum on the surface to the saddle, in eV", "methods_and_checks": [{"for": ["at two bonded surface atoms (bare Si and bare Si)"], "about": "Plane-wave PAW DFT on slabs in the DFT code, with no zero-point terms. A learned potential proposed the structures, r²SCAN+rVV10 converged them, and any other method is a single point on those. This sort of step missed our check against measurements. Against 3 measured activation energies of hydrides' and HCl's sticking on Si(001) and Ge(001), with zero-point terms added and the lowest of our mechanisms for each, r²SCAN+rVV10 was off by 0.33 eV on average (98% of their mean size), and too low in each. On the same structures the error was 0.26 eV (77%) in HSE06-D3(BJ), 0.21 eV (62%) in rev-vdW-DF2, 0.19 eV (57%) in RPBE. An apparent activation energy of sticking is only a rough measure of the saddle's energy from the gas. RPBE has no dispersion term, so can put a state that dispersion binds, as it does a large adsorbed molecule, far too high. The methods' agreement is therefore also counted without it. A value “on a cluster” is a hybrid's on the slab, corrected to the named method on a cluster that is cut from it, and so isn't independent of that hybrid's."}, {"for": ["at two top atoms that face each other across a trough (bare Si and bare Si)"], "about": "Plane-wave PAW DFT on slabs in the DFT code, with no zero-point terms. A learned potential proposed the structures, r²SCAN+rVV10 converged them, and any other method is a single point on those. This sort of step missed our check against measurements. Against 3 measured activation energies of hydrides' and HCl's sticking on Si(001) and Ge(001), with zero-point terms added and the lowest of our mechanisms for each, r²SCAN+rVV10 was off by 0.33 eV on average (98% of their mean size), and too low in each. On the same structures the error was 0.26 eV (77%) in HSE06-D3(BJ), 0.21 eV (62%) in rev-vdW-DF2, 0.19 eV (57%) in RPBE. An apparent activation energy of sticking is only a rough measure of the saddle's energy from the gas. RPBE has no dispersion term, so can put a state that dispersion binds, as it does a large adsorbed molecule, far too high. The methods' agreement is therefore also counted without it."}], "members": [{"member": "at two bonded surface atoms (bare Si and bare Si)", "r²SCAN+rVV10": 0.36, "CCSD(T) on a cluster": 0.57, "HSE06-D3(BJ)": 0.39, "rev-vdW-DF2": 0.41, "RPBE": 0.45, "ωB97M-V on a cluster": 0.58}, {"member": "at two top atoms that face each other across a trough (bare Si and bare Si)", "note": "Its own record lists a doubt.", "r²SCAN+rVV10": 0.48, "HSE06-D3(BJ)": 0.46, "rev-vdW-DF2": 0.34, "RPBE": 0.74}], "agreement": {"margin": 0.03, "all methods but CCSD(T) on a cluster and RPBE and ωB97M-V on a cluster": {"on_each_member's_sign": {"agree": 2, "disagree": 0}, "on_each_pair's_order": {"agree": 0, "disagree": 1}}, "all methods": {"on_each_member's_sign": {"agree": 2, "disagree": 0}, "on_each_pair's_order": {"agree": 0, "disagree": 1}}, "HSE06-D3(BJ) against r²SCAN+rVV10": {"on_each_member's_sign": {"agree": 2, "disagree": 0}, "on_each_pair's_order": {"agree": 1, "disagree": 0}, "mean_difference": 0.005, "mean_absolute_difference_as_percent_of_the_mean_size": 6.0, "mean_absolute_difference_in_changes_between_members_as_percent_of_their_mean_size": 41.7}, "rev-vdW-DF2 against r²SCAN+rVV10": {"on_each_member's_sign": {"agree": 2, "disagree": 0}, "on_each_pair's_order": {"agree": 0, "disagree": 1}, "mean_difference": -0.045, "mean_absolute_difference_as_percent_of_the_mean_size": 22.6, "mean_absolute_difference_in_changes_between_members_as_percent_of_their_mean_size": 158.3}, "RPBE against r²SCAN+rVV10": {"on_each_member's_sign": {"agree": 2, "disagree": 0}, "on_each_pair's_order": {"agree": 1, "disagree": 0}, "mean_difference": 0.175, "mean_absolute_difference_as_percent_of_the_mean_size": 41.7, "mean_absolute_difference_in_changes_between_members_as_percent_of_their_mean_size": 141.7}}}, {"quantity": "the largest rise on the whole way from the reactants to the products, any desorption included, in eV", "methods_and_checks": [{"for": ["at two bonded surface atoms (bare Si and bare Si)"], "about": "Plane-wave PAW DFT on slabs in the DFT code, with no zero-point terms. A learned potential proposed the structures, r²SCAN+rVV10 converged them, and any other method is a single point on those. This sort of step missed our check against measurements. Against 3 measured activation energies of hydrides' and HCl's sticking on Si(001) and Ge(001), with zero-point terms added and the lowest of our mechanisms for each, r²SCAN+rVV10 was off by 0.33 eV on average (98% of their mean size), and too low in each. On the same structures the error was 0.26 eV (77%) in HSE06-D3(BJ), 0.21 eV (62%) in rev-vdW-DF2, 0.19 eV (57%) in RPBE. An apparent activation energy of sticking is only a rough measure of the saddle's energy from the gas. RPBE has no dispersion term, so can put a state that dispersion binds, as it does a large adsorbed molecule, far too high. The methods' agreement is therefore also counted without it. A value “on a cluster” is a hybrid's on the slab, corrected to the named method on a cluster that is cut from it, and so isn't independent of that hybrid's."}, {"for": ["at two top atoms that face each other across a trough (bare Si and bare Si)"], "about": "Plane-wave PAW DFT on slabs in the DFT code, with no zero-point terms. A learned potential proposed the structures, r²SCAN+rVV10 converged them, and any other method is a single point on those. This sort of step missed our check against measurements. Against 3 measured activation energies of hydrides' and HCl's sticking on Si(001) and Ge(001), with zero-point terms added and the lowest of our mechanisms for each, r²SCAN+rVV10 was off by 0.33 eV on average (98% of their mean size), and too low in each. On the same structures the error was 0.26 eV (77%) in HSE06-D3(BJ), 0.21 eV (62%) in rev-vdW-DF2, 0.19 eV (57%) in RPBE. An apparent activation energy of sticking is only a rough measure of the saddle's energy from the gas. RPBE has no dispersion term, so can put a state that dispersion binds, as it does a large adsorbed molecule, far too high. The methods' agreement is therefore also counted without it."}], "members": [{"member": "at two bonded surface atoms (bare Si and bare Si)", "r²SCAN+rVV10": 0.36, "CCSD(T) on a cluster": 0.57, "HSE06-D3(BJ)": 0.39, "rev-vdW-DF2": 0.41, "RPBE": 0.63, "ωB97M-V on a cluster": 0.58}, {"member": "at two top atoms that face each other across a trough (bare Si and bare Si)", "note": "Its own record lists a doubt.", "r²SCAN+rVV10": 0.48, "HSE06-D3(BJ)": 0.46, "rev-vdW-DF2": 0.34, "RPBE": 0.94}], "agreement": {"margin": 0.03, "all methods but CCSD(T) on a cluster and RPBE and ωB97M-V on a cluster": {"on_each_member's_sign": {"agree": 2, "disagree": 0}, "on_each_pair's_order": {"agree": 0, "disagree": 1}}, "all methods": {"on_each_member's_sign": {"agree": 2, "disagree": 0}, "on_each_pair's_order": {"agree": 0, "disagree": 1}}, "HSE06-D3(BJ) against r²SCAN+rVV10": {"on_each_member's_sign": {"agree": 2, "disagree": 0}, "on_each_pair's_order": {"agree": 1, "disagree": 0}, "mean_difference": 0.005, "mean_absolute_difference_as_percent_of_the_mean_size": 6.0, "mean_absolute_difference_in_changes_between_members_as_percent_of_their_mean_size": 41.7}, "rev-vdW-DF2 against r²SCAN+rVV10": {"on_each_member's_sign": {"agree": 2, "disagree": 0}, "on_each_pair's_order": {"agree": 0, "disagree": 1}, "mean_difference": -0.045, "mean_absolute_difference_as_percent_of_the_mean_size": 22.6, "mean_absolute_difference_in_changes_between_members_as_percent_of_their_mean_size": 158.3}, "RPBE against r²SCAN+rVV10": {"on_each_member's_sign": {"agree": 2, "disagree": 0}, "on_each_pair's_order": {"agree": 1, "disagree": 0}, "mean_difference": 0.365, "mean_absolute_difference_as_percent_of_the_mean_size": 86.9, "mean_absolute_difference_in_changes_between_members_as_percent_of_their_mean_size": 158.3}}}, {"quantity": "the saddle's energy from the gas, in eV", "methods_and_checks": [{"for": ["at two bonded surface atoms (bare Si and bare Si)"], "about": "Plane-wave PAW DFT on slabs in the DFT code, with no zero-point terms. A learned potential proposed the structures, r²SCAN+rVV10 converged them, and any other method is a single point on those. This sort of step missed our check against measurements. Against 3 measured activation energies of hydrides' and HCl's sticking on Si(001) and Ge(001), with zero-point terms added and the lowest of our mechanisms for each, r²SCAN+rVV10 was off by 0.33 eV on average (98% of their mean size), and too low in each. On the same structures the error was 0.26 eV (77%) in HSE06-D3(BJ), 0.21 eV (62%) in rev-vdW-DF2, 0.19 eV (57%) in RPBE. An apparent activation energy of sticking is only a rough measure of the saddle's energy from the gas. RPBE has no dispersion term, so can put a state that dispersion binds, as it does a large adsorbed molecule, far too high. The methods' agreement is therefore also counted without it. A value “on a cluster” is a hybrid's on the slab, corrected to the named method on a cluster that is cut from it, and so isn't independent of that hybrid's."}, {"for": ["at two top atoms that face each other across a trough (bare Si and bare Si)"], "about": "Plane-wave PAW DFT on slabs in the DFT code, with no zero-point terms. A learned potential proposed the structures, r²SCAN+rVV10 converged them, and any other method is a single point on those. This sort of step missed our check against measurements. Against 3 measured activation energies of hydrides' and HCl's sticking on Si(001) and Ge(001), with zero-point terms added and the lowest of our mechanisms for each, r²SCAN+rVV10 was off by 0.33 eV on average (98% of their mean size), and too low in each. On the same structures the error was 0.26 eV (77%) in HSE06-D3(BJ), 0.21 eV (62%) in rev-vdW-DF2, 0.19 eV (57%) in RPBE. An apparent activation energy of sticking is only a rough measure of the saddle's energy from the gas. RPBE has no dispersion term, so can put a state that dispersion binds, as it does a large adsorbed molecule, far too high. The methods' agreement is therefore also counted without it."}], "members": [{"member": "at two bonded surface atoms (bare Si and bare Si)", "r²SCAN+rVV10": -0.11, "CCSD(T) on a cluster": 0.11, "HSE06-D3(BJ)": -0.24, "rev-vdW-DF2": -0.04, "RPBE": 0.63, "ωB97M-V on a cluster": 0.04}, {"member": "at two top atoms that face each other across a trough (bare Si and bare Si)", "note": "Its own record lists a doubt.", "r²SCAN+rVV10": 0.22, "HSE06-D3(BJ)": 0.02, "rev-vdW-DF2": 0.05, "RPBE": 0.94}], "agreement": {"margin": 0.03, "all methods but CCSD(T) on a cluster and RPBE and ωB97M-V on a cluster": {"on_each_member's_sign": {"agree": 1, "disagree": 0, "too_close_to_tell": 1}, "on_each_pair's_order": {"agree": 1, "disagree": 0}}, "all methods": {"on_each_member's_sign": {"agree": 0, "disagree": 1, "too_close_to_tell": 1}, "on_each_pair's_order": {"agree": 1, "disagree": 0}}, "HSE06-D3(BJ) against r²SCAN+rVV10": {"on_each_member's_sign": {"agree": 1, "disagree": 0, "too_close_to_tell": 1}, "on_each_pair's_order": {"agree": 1, "disagree": 0}, "mean_difference": -0.165, "mean_absolute_difference_as_percent_of_the_mean_size": 100.0, "mean_absolute_difference_in_changes_between_members_as_percent_of_their_mean_size": 21.2}, "rev-vdW-DF2 against r²SCAN+rVV10": {"on_each_member's_sign": {"agree": 2, "disagree": 0}, "on_each_pair's_order": {"agree": 1, "disagree": 0}, "mean_difference": -0.05, "mean_absolute_difference_as_percent_of_the_mean_size": 72.7, "mean_absolute_difference_in_changes_between_members_as_percent_of_their_mean_size": 72.7}, "RPBE against r²SCAN+rVV10": {"on_each_member's_sign": {"agree": 1, "disagree": 1}, "on_each_pair's_order": {"agree": 1, "disagree": 0}, "mean_difference": 0.73, "mean_absolute_difference_as_percent_of_the_mean_size": 442.4, "mean_absolute_difference_in_changes_between_members_as_percent_of_their_mean_size": 6.1}}}, {"quantity": "the adsorption energy, in eV", "methods_and_checks": [{"for": ["at two bonded surface atoms (bare Si and bare Si)"], "about": "Plane-wave PAW DFT on slabs in the DFT code, with no zero-point terms. A learned potential proposed the structures, r²SCAN+rVV10 converged them, and any other method is a single point on those. This sort of step missed our check against measurements. Against 3 measured activation energies of hydrides' and HCl's sticking on Si(001) and Ge(001), with zero-point terms added and the lowest of our mechanisms for each, r²SCAN+rVV10 was off by 0.33 eV on average (98% of their mean size), and too low in each. On the same structures the error was 0.26 eV (77%) in HSE06-D3(BJ), 0.21 eV (62%) in rev-vdW-DF2, 0.19 eV (57%) in RPBE. An apparent activation energy of sticking is only a rough measure of the saddle's energy from the gas. RPBE has no dispersion term, so can put a state that dispersion binds, as it does a large adsorbed molecule, far too high. The methods' agreement is therefore also counted without it. A value “on a cluster” is a hybrid's on the slab, corrected to the named method on a cluster that is cut from it, and so isn't independent of that hybrid's."}, {"for": ["at two top atoms that face each other across a trough (bare Si and bare Si)"], "about": "Plane-wave PAW DFT on slabs in the DFT code, with no zero-point terms. A learned potential proposed the structures, r²SCAN+rVV10 converged them, and any other method is a single point on those. This sort of step missed our check against measurements. Against 3 measured activation energies of hydrides' and HCl's sticking on Si(001) and Ge(001), with zero-point terms added and the lowest of our mechanisms for each, r²SCAN+rVV10 was off by 0.33 eV on average (98% of their mean size), and too low in each. On the same structures the error was 0.26 eV (77%) in HSE06-D3(BJ), 0.21 eV (62%) in rev-vdW-DF2, 0.19 eV (57%) in RPBE. An apparent activation energy of sticking is only a rough measure of the saddle's energy from the gas. RPBE has no dispersion term, so can put a state that dispersion binds, as it does a large adsorbed molecule, far too high. The methods' agreement is therefore also counted without it."}], "members": [{"member": "at two bonded surface atoms (bare Si and bare Si)", "r²SCAN+rVV10": -0.47, "CCSD(T) on a cluster": -0.45, "HSE06-D3(BJ)": -0.63, "rev-vdW-DF2": -0.45, "RPBE": 0.19, "ωB97M-V on a cluster": -0.54}, {"member": "at two top atoms that face each other across a trough (bare Si and bare Si)", "note": "Its own record lists a doubt.", "r²SCAN+rVV10": -0.27, "HSE06-D3(BJ)": -0.44, "rev-vdW-DF2": -0.29, "RPBE": 0.2}], "agreement": {"margin": 0.03, "all methods but CCSD(T) on a cluster and RPBE and ωB97M-V on a cluster": {"on_each_member's_sign": {"agree": 2, "disagree": 0}, "on_each_pair's_order": {"agree": 1, "disagree": 0}}, "all methods": {"on_each_member's_sign": {"agree": 0, "disagree": 2}, "on_each_pair's_order": {"agree": 0, "disagree": 0, "too_close_to_tell": 1}}, "HSE06-D3(BJ) against r²SCAN+rVV10": {"on_each_member's_sign": {"agree": 2, "disagree": 0}, "on_each_pair's_order": {"agree": 1, "disagree": 0}, "mean_difference": -0.165, "mean_absolute_difference_as_percent_of_the_mean_size": 44.6, "mean_absolute_difference_in_changes_between_members_as_percent_of_their_mean_size": 5.0}, "rev-vdW-DF2 against r²SCAN+rVV10": {"on_each_member's_sign": {"agree": 2, "disagree": 0}, "on_each_pair's_order": {"agree": 1, "disagree": 0}, "mean_difference": 0.0, "mean_absolute_difference_as_percent_of_the_mean_size": 5.4, "mean_absolute_difference_in_changes_between_members_as_percent_of_their_mean_size": 20.0}, "RPBE against r²SCAN+rVV10": {"on_each_member's_sign": {"agree": 0, "disagree": 2}, "on_each_pair's_order": {"agree": 0, "disagree": 0, "too_close_to_tell": 1}, "mean_difference": 0.565, "mean_absolute_difference_as_percent_of_the_mean_size": 152.7, "mean_absolute_difference_in_changes_between_members_as_percent_of_their_mean_size": 95.0}}}, {"quantity": "the reaction energy, in eV", "methods_and_checks": [{"for": ["at two bonded surface atoms (bare Si and bare Si)"], "about": "Plane-wave PAW DFT on slabs in the DFT code, with no zero-point terms. A learned potential proposed the structures, r²SCAN+rVV10 converged them, and any other method is a single point on those. This sort of step missed our check against measurements. Against 3 measured activation energies of hydrides' and HCl's sticking on Si(001) and Ge(001), with zero-point terms added and the lowest of our mechanisms for each, r²SCAN+rVV10 was off by 0.33 eV on average (98% of their mean size), and too low in each. On the same structures the error was 0.26 eV (77%) in HSE06-D3(BJ), 0.21 eV (62%) in rev-vdW-DF2, 0.19 eV (57%) in RPBE. An apparent activation energy of sticking is only a rough measure of the saddle's energy from the gas. RPBE has no dispersion term, so can put a state that dispersion binds, as it does a large adsorbed molecule, far too high. The methods' agreement is therefore also counted without it. A value “on a cluster” is a hybrid's on the slab, corrected to the named method on a cluster that is cut from it, and so isn't independent of that hybrid's."}, {"for": ["at two top atoms that face each other across a trough (bare Si and bare Si)"], "about": "Plane-wave PAW DFT on slabs in the DFT code, with no zero-point terms. A learned potential proposed the structures, r²SCAN+rVV10 converged them, and any other method is a single point on those. This sort of step missed our check against measurements. Against 3 measured activation energies of hydrides' and HCl's sticking on Si(001) and Ge(001), with zero-point terms added and the lowest of our mechanisms for each, r²SCAN+rVV10 was off by 0.33 eV on average (98% of their mean size), and too low in each. On the same structures the error was 0.26 eV (77%) in HSE06-D3(BJ), 0.21 eV (62%) in rev-vdW-DF2, 0.19 eV (57%) in RPBE. An apparent activation energy of sticking is only a rough measure of the saddle's energy from the gas. RPBE has no dispersion term, so can put a state that dispersion binds, as it does a large adsorbed molecule, far too high. The methods' agreement is therefore also counted without it."}], "members": [{"member": "at two bonded surface atoms (bare Si and bare Si)", "r²SCAN+rVV10": -2.56, "CCSD(T) on a cluster": -2.66, "HSE06-D3(BJ)": -2.76, "rev-vdW-DF2": -2.34, "RPBE": -1.51, "ωB97M-V on a cluster": -2.66}, {"member": "at two top atoms that face each other across a trough (bare Si and bare Si)", "note": "Its own record lists a doubt.", "r²SCAN+rVV10": -2.38, "HSE06-D3(BJ)": -2.62, "rev-vdW-DF2": -2.37, "RPBE": -1.58}], "agreement": {"margin": 0.03, "all methods but CCSD(T) on a cluster and RPBE and ωB97M-V on a cluster": {"on_each_member's_sign": {"agree": 2, "disagree": 0}, "on_each_pair's_order": {"agree": 0, "disagree": 0, "too_close_to_tell": 1}}, "all methods": {"on_each_member's_sign": {"agree": 2, "disagree": 0}, "on_each_pair's_order": {"agree": 0, "disagree": 1}}, "HSE06-D3(BJ) against r²SCAN+rVV10": {"on_each_member's_sign": {"agree": 2, "disagree": 0}, "on_each_pair's_order": {"agree": 1, "disagree": 0}, "mean_difference": -0.22, "mean_absolute_difference_as_percent_of_the_mean_size": 8.9, "mean_absolute_difference_in_changes_between_members_as_percent_of_their_mean_size": 22.2}, "rev-vdW-DF2 against r²SCAN+rVV10": {"on_each_member's_sign": {"agree": 2, "disagree": 0}, "on_each_pair's_order": {"agree": 0, "disagree": 0, "too_close_to_tell": 1}, "mean_difference": 0.115, "mean_absolute_difference_as_percent_of_the_mean_size": 4.7, "mean_absolute_difference_in_changes_between_members_as_percent_of_their_mean_size": 116.7}, "RPBE against r²SCAN+rVV10": {"on_each_member's_sign": {"agree": 2, "disagree": 0}, "on_each_pair's_order": {"agree": 0, "disagree": 1}, "mean_difference": 0.925, "mean_absolute_difference_as_percent_of_the_mean_size": 37.4, "mean_absolute_difference_in_changes_between_members_as_percent_of_their_mean_size": 138.9}}}]}